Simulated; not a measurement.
{"material": "amorphous SiO₂/largely crystalline HfO₂ with an oxide layer of 75% Yb and 25% Ba", "family": "dipole layers between amorphous silica and largely crystalline hafnia", "design": {"dopant": "Ba", "codopant": "Yb", "share": 75}, "added_cations_1e14_per_cm2": {"Ba": 1.81, "Yb": 5.44}, "method": "Learned potentials made this structure. NEP89 quenched the two films, and PET-MAD relaxed them, and then, with every mass set to 25 u, melted the middle of the stack at 5000 K, held it at 3200 K for 4.5 ps, cooled it to 1400 K in 9 ps and then to 100 K, and relaxed it. r²SCAN in VASP at 420 eV (PAW, Γ point, dipole correction) then relaxed it for up to 12 steps, towards 0.12 eV/Å. Atoms tagged 0 stayed where the potentials put them, and those tagged 2 moved as one body. A threshold shift is the vacuum step of a blank, which is the same stack with a layer of HfO₂, less this stack's. The learned potential is poor for open 4f shells, so it melted Lu in place of Yb, and only the DFT relaxation tells the two apart. There Yb is trivalent, with its 4f electrons held in the core, so their levels are left out of the gap. Our DFT code has no PAW file of Eu, Gd or Yb with 4f in the core, so VASP calculated these cells. The undoped ones are our DFT code's.", "check_against_measurements": "This method missed its check: for six elements, differences between mean shifts were 0.32 V off, where 0.25 was allowed and predicting no change gives 0.44. That supports a large change's direction, and not its size. The other quantities are unchecked. No measured shift was compared for Ba. No measured shift was compared for Yb.", "limits": "There is no silicon channel, gate metal or fixed charge, and the layer was put at the interface by hand. The potentials have no explicit long-range electrostatics. PET-MAD's energies favour large dipoles more than r²SCAN's do, so it probably exaggerates differences between layers. The slab's free faces can set its gap. The melt's height is fixed by an assumed volume for each oxide, which the added thickness mostly repeats.", "note": "This is one small glass. Its step scatters from glass to glass by 0.6 to 1.2 V, depending on the layer, so only the mean of many is a prediction. A state's shares are of its weight inside VASP's PAW spheres, and another division would give other shares.", "zero_of_the_shifts": "The blank only adds HfO₂ to HfO₂, which should shift nothing, yet its vacuum step lies 0.26 ± 0.05 V from that of the stack with no layer, for an unknown cause. So the zero of these shifts is unsure by about that much, and those from the blank were mostly more negative than the measured ones.", "threshold_shift_of_all_cells_V": {"mean": -0.688, "standard_error": 0.084, "cells": 128, "mean_from_the_stack_with_no_layer": -0.423}, "r2SCAN": {"vacuum_step_hafnia_less_silica_eV": -1.634, "slab_gap_eV": 3.829, "highest_filled_state_shares": {"O": 0.94, "Si": 0.0, "Hf": 0.04, "Ba": 0.0, "Yb": 0.02}, "lowest_empty_state_shares": {"O": 0.15, "Si": 0.0, "Hf": 0.84, "Ba": 0.0, "Yb": 0.01}, "threshold_shift_V": -0.29, "largest_force_left_eV_per_angstrom": 0.187, "dopants": {"Ba": {"effective_coordination_number": 6.55, "oxygen_bond_angstrom": 2.805, "share_of_its_oxygens_on_Si": 0.5, "share_of_its_oxygens_on_Hf": 0.69}, "Yb": {"effective_coordination_number": 4.69, "oxygen_bond_angstrom": 2.141, "share_of_its_oxygens_on_Si": 0.48, "share_of_its_oxygens_on_Hf": 0.56}}, "Si_O_Si_bridges": 40, "oxygens_on_one_Si": 16, "O_O_bonds": 0}, "structure_from_the_learned_potentials": {"cell_angstrom": [10.5, 10.5, 29.0], "elements": "O O O O O Si O Si O O O O Si O Si O Si O Si O O O O Si O Si Si Si O Si O O O Si O Si Si O Si Si O O Si O O Si O Si O O O O O O O Si Si O O O O Si O O O O O O Si O O Si O O O O Hf O Hf Hf Hf Hf O O O O O O O Hf O O O O O O Hf O Hf Hf O O O O O O Hf O O O O Hf O Hf O O O Hf O Hf O O O O Hf O O O O O Hf Hf Hf O O Hf Hf O O Hf O Hf Hf Hf O O Ba Yb O Yb O O Yb Yb Yb O Ba O Yb O O O O", "tags": "1110100010101001100111111110100100011111110100100011001110100000010000101121112222212122212111212212111121221121212122222211221222121111121121121111111111111111111", "positions_angstrom": [[4.893, 1.03, 10.504], [2.307, 7.678, 9.719], [5.213, 3.05, 11.958], [7.817, 4.798, 7.918], [9.165, 4.551, 15.5], [1.522, 1.25, 6.167], [5.402, 3.393, 7.661], [4.64, 0.647, 6.298], [3.658, 5.162, 12.19], [2.52, 8.545, 5.347], [10.119, 6.737, 12.33], [1.077, 5.396, 6.648], [4.855, 10.496, 9.298], [9.558, 6.74, 7.879], [8.636, 4.002, 6.762], [9.451, 0.885, 8.901], [7.334, 9.762, 12.834], [3.071, 0.876, 6.053], [10.462, 2.067, 8.521], [3.402, 8.016, 13.132], [1.217, 6.227, 14.444], [7.598, 7.091, 9.371], [7.341, 1.857, 10.785], [8.035, 4.04, 14.448], [6.21, 9.486, 9.414], [2.519, 9.089, 13.903], [5.959, 1.66, 11.549], [1.106, 8.886, 6.065], [8.338, 4.85, 12.968], [4.436, 5.568, 5.666], [0.708, 10.421, 5.605], [0.458, 2.696, 9.934], [4.964, 9.688, 5.665], [10.241, 6.297, 6.46], [1.336, 2.779, 5.562], [0.199, 7.282, 13.762], [3.975, 3.884, 11.295], [0.912, 8.765, 13.634], [1.043, 2.954, 11.404], [9.514, 5.264, 11.908], [4.184, 4.433, 9.75], [8.282, 2.492, 14.123], [2.011, 4.146, 6.194], [0.286, 4.238, 12.01], [1.316, 8.785, 7.691], [4.153, 4.334, 8.146], [2.643, 2.969, 11.266], [5.995, 3.208, 6.137], [0.04, 7.7, 5.682], [4.352, 5.691, 7.287], [9.148, 5.266, 10.29], [9.584, 7.31, 14.918], [7.597, 3.036, 6.031], [9.241, 5.176, 5.793], [3.32, 10.007, 9.41], [2.076, 1.517, 13.784], [6.554, 8.002, 10.198], [9.753, 3.099, 7.503], [5.24, 7.264, 10.568], [5.626, 4.54, 5.272], [3.855, 8.33, 7.586], [4.02, 8.399, 5.956], [4.667, 7.1, 5.22], [5.421, 1.825, 5.533], [1.115, 1.322, 7.712], [7.287, 9.209, 14.305], [2.792, 3.655, 7.547], [5.012, 0.698, 7.883], [2.661, 8.774, 8.608], [3.067, 4.83, 5.152], [4.514, 5.128, 17.663], [8.626, 5.834, 8.848], [3.794, 10.283, 18.127], [5.373, 3.142, 19.282], [2.25, 2.056, 23.846], [1.661, 4.296, 16.169], [4.053, 1.527, 19.199], [9.735, 8.348, 19.828], [7.5, 8.453, 23.419], [2.248, 5.867, 22.324], [0.5, 8.454, 23.422], [0.5, 3.203, 23.422], [7.5, 6.98, 22.031], [7.846, 9.872, 18.021], [0.499, 9.705, 21.837], [5.731, 5.631, 20.174], [0.5, 1.732, 22.032], [5.751, 7.308, 23.846], [0.5, 4.455, 21.839], [7.961, 9.217, 19.821], [9.248, 9.747, 23.793], [0.8, 9.897, 17.741], [1.504, 6.991, 17.277], [9.068, 3.013, 19.5], [9.249, 2.056, 23.845], [6.286, 8.124, 19.58], [4.0, 8.453, 23.423], [7.499, 1.73, 22.031], [2.062, 2.492, 16.483], [5.749, 5.867, 22.324], [9.31, 0.386, 20.098], [4.046, 2.289, 17.108], [6.529, 4.183, 15.187], [9.104, 0.146, 15.922], [2.249, 7.306, 23.848], [4.085, 7.678, 18.132], [5.748, 0.618, 22.321], [9.249, 7.306, 23.847], [1.909, 8.35, 19.562], [0.275, 4.906, 18.247], [3.997, 4.453, 21.84], [2.427, 8.731, 17.389], [7.499, 9.704, 21.836], [0.07, 5.752, 16.214], [3.998, 9.703, 21.838], [9.509, 7.022, 17.532], [2.247, 9.748, 23.796], [2.249, 0.618, 22.322], [0.5, 6.981, 22.033], [9.25, 0.618, 22.32], [5.749, 2.057, 23.846], [5.749, 4.499, 23.798], [7.12, 4.988, 17.943], [9.196, 5.707, 20.202], [7.499, 3.202, 23.422], [4.0, 1.731, 22.033], [6.532, 7.786, 16.596], [3.999, 6.979, 22.035], [7.497, 4.454, 21.839], [2.246, 4.498, 23.799], [5.868, 6.774, 18.074], [9.25, 5.867, 22.323], [7.731, 4.438, 19.758], [2.337, 0.568, 20.223], [6.172, 0.465, 12.694], [0.681, 9.977, 19.701], [3.94, 4.713, 19.602], [9.249, 4.496, 23.795], [2.121, 5.628, 20.126], [5.91, 3.548, 17.072], [5.75, 9.748, 23.795], [0.579, 3.548, 19.53], [0.395, 6.815, 19.089], [4.0, 3.202, 23.423], [8.772, 10.442, 12.394], [1.078, 1.283, 15.088], [3.606, 5.414, 14.766], [8.496, 8.559, 16.248], [0.896, 1.813, 12.612], [4.31, 8.995, 19.838], [3.035, 2.627, 14.407], [0.642, 2.185, 17.978], [8.241, 0.135, 10.258], [3.402, 7.049, 11.307], [9.592, 0.97, 14.119], [2.782, 0.118, 13.372], [5.615, 10.403, 15.976], [5.472, 0.403, 20.178], [8.961, 1.224, 17.757], [7.273, 8.727, 11.511], [2.944, 9.08, 15.478], [7.066, 2.014, 17.24], [2.673, 3.101, 19.464]]}, "structure_after_r2SCAN": {"cell_angstrom": [10.5, 10.5, 29.0], "elements": "O O O O O Si O Si O O O O Si O Si O Si O Si O O O O Si O Si Si Si O Si O O O Si O Si Si O Si Si O O Si O O Si O Si O O O O O O O Si Si O O O O Si O O O O O O Si O O Si O O O O Hf O Hf Hf Hf Hf O O O O O O O Hf O O O O O O Hf O Hf Hf O O O O O O Hf O O O O Hf O Hf O O O Hf O Hf O O O O Hf O O O O O Hf Hf Hf O O Hf Hf O O Hf O Hf Hf Hf O O Ba Yb O Yb O O Yb Yb Yb O Ba O Yb O O O O", "tags": "1110100010101001100111111110100100011111110100100011001110100000010000101121112222212122212111212212111121221121212122222211221222121111121121121111111111111111111", "positions_angstrom": [[4.902, 0.959, 10.53], [2.275, 7.667, 9.691], [5.324, 3.027, 11.877], [7.817, 4.798, 7.918], [9.227, 4.634, 15.317], [1.522, 1.25, 6.167], [5.402, 3.393, 7.661], [4.64, 0.647, 6.298], [3.806, 5.137, 12.23], [2.52, 8.545, 5.347], [10.195, 6.807, 12.124], [1.077, 5.396, 6.648], [4.847, 10.475, 9.287], [9.558, 6.74, 7.879], [8.636, 4.002, 6.762], [9.479, 0.872, 8.904], [7.344, 9.709, 12.767], [3.071, 0.876, 6.053], [10.462, 2.067, 8.521], [3.602, 8.084, 12.944], [1.327, 6.288, 14.188], [7.616, 7.081, 9.382], [7.372, 1.727, 10.67], [8.093, 4.112, 14.272], [6.187, 9.442, 9.353], [2.661, 9.15, 13.658], [6.02, 1.609, 11.503], [1.106, 8.886, 6.065], [8.377, 4.966, 12.836], [4.436, 5.568, 5.666], [0.708, 10.421, 5.605], [0.493, 2.758, 9.878], [4.964, 9.688, 5.665], [10.241, 6.297, 6.46], [1.336, 2.779, 5.562], [0.322, 7.366, 13.528], [4.069, 3.88, 11.295], [1.072, 8.816, 13.324], [1.105, 3.007, 11.329], [9.591, 5.312, 11.813], [4.203, 4.468, 9.749], [8.375, 2.578, 13.895], [2.011, 4.146, 6.194], [0.367, 4.293, 11.961], [1.316, 8.785, 7.691], [4.153, 4.334, 8.146], [2.707, 3.006, 11.225], [5.995, 3.208, 6.137], [0.04, 7.7, 5.682], [4.352, 5.691, 7.287], [9.206, 5.229, 10.222], [9.734, 7.437, 14.703], [7.597, 3.036, 6.031], [9.241, 5.176, 5.793], [3.303, 10.013, 9.401], [2.163, 1.535, 13.612], [6.503, 7.964, 10.143], [9.753, 3.099, 7.503], [5.178, 7.207, 10.404], [5.626, 4.54, 5.272], [3.855, 8.33, 7.586], [4.02, 8.399, 5.956], [4.667, 7.1, 5.22], [5.421, 1.825, 5.533], [1.115, 1.322, 7.712], [7.3, 9.126, 14.217], [2.792, 3.655, 7.547], [5.012, 0.698, 7.883], [2.661, 8.774, 8.608], [3.067, 4.83, 5.152], [4.556, 5.196, 17.405], [8.626, 5.834, 8.848], [3.791, 10.372, 17.871], [5.388, 3.229, 19.04], [2.277, 2.158, 23.534], [1.723, 4.367, 15.935], [4.071, 1.617, 18.944], [9.776, 8.432, 19.55], [7.527, 8.556, 23.107], [2.275, 5.969, 22.012], [0.526, 8.557, 23.11], [0.527, 3.305, 23.109], [7.527, 7.083, 21.719], [7.889, 9.951, 17.759], [0.526, 9.807, 21.525], [5.75, 5.729, 19.892], [0.527, 1.834, 21.719], [5.778, 7.411, 23.533], [0.527, 4.557, 21.526], [8.001, 9.285, 19.547], [9.274, 9.85, 23.48], [0.803, 9.93, 17.455], [1.571, 7.061, 17.011], [9.118, 3.09, 19.217], [9.276, 2.158, 23.533], [6.324, 8.222, 19.317], [4.027, 8.556, 23.11], [7.526, 1.833, 21.719], [2.139, 2.57, 16.233], [5.776, 5.969, 22.011], [9.335, 0.462, 19.808], [4.101, 2.371, 16.884], [6.585, 4.245, 14.986], [9.124, 0.229, 15.671], [2.276, 7.409, 23.535], [4.134, 7.758, 17.85], [5.775, 0.72, 22.009], [9.276, 7.409, 23.534], [1.959, 8.457, 19.276], [0.352, 4.979, 17.996], [4.024, 4.555, 21.528], [2.46, 8.805, 17.139], [7.526, 9.806, 21.523], [0.167, 5.82, 15.969], [4.024, 9.806, 21.526], [9.592, 7.076, 17.287], [2.274, 9.851, 23.483], [2.276, 0.72, 22.01], [0.527, 7.084, 21.72], [9.276, 0.721, 22.008], [5.776, 2.16, 23.534], [5.776, 4.601, 23.485], [7.147, 5.054, 17.702], [9.213, 5.79, 19.91], [7.526, 3.305, 23.11], [4.027, 1.833, 21.72], [6.624, 7.802, 16.412], [4.026, 7.082, 21.723], [7.524, 4.556, 21.526], [2.273, 4.6, 23.486], [5.905, 6.833, 17.863], [9.277, 5.97, 22.01], [7.778, 4.487, 19.478], [2.343, 0.672, 19.932], [6.24, 0.468, 12.696], [0.708, 10.054, 19.405], [3.962, 4.795, 19.334], [9.276, 4.599, 23.483], [2.187, 5.751, 19.852], [5.942, 3.616, 16.842], [5.777, 9.851, 23.482], [0.616, 3.593, 19.243], [0.434, 6.89, 18.824], [4.026, 3.305, 23.11], [8.79, 10.348, 12.295], [1.165, 1.277, 14.909], [3.744, 5.688, 14.736], [8.566, 8.618, 16.031], [0.944, 1.819, 12.475], [4.334, 9.075, 19.551], [3.103, 2.657, 14.239], [0.69, 2.244, 17.712], [8.265, -0.003, 10.164], [3.377, 6.942, 11.226], [9.673, 1.033, 13.88], [2.912, 0.18, 13.146], [5.69, 10.473, 15.813], [5.491, 0.494, 19.888], [8.999, 1.296, 17.513], [7.18, 8.669, 11.478], [3.013, 9.121, 15.245], [7.108, 2.106, 17.02], [2.701, 3.196, 19.192]]}, "run_times": ["melt and quench of 2 cells with the learned potential PET-MAD, 64 runs (163 atoms): 3,443 to 9,035 s each on 4 vCPUs (AMD EPYC, Intel Xeon).", "r²SCAN relaxation in VASP, 128 runs (163 atoms): 1,469 to 5,126 s each on 16 vCPUs (AMD EPYC, Intel Xeon).", "HSE06 single point in VASP, 4 runs (163 atoms): 1,320 to 2,649 s each on 16 vCPUs (AMD EPYC, Intel Xeon)."]}